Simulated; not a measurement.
{"formula": "BP", "crystal": "BP", "space_group": "F-43m", "property": "how much a point defect lowers the lattice thermal conductivity", "of": {"defect": "W between the atoms", "charge": 0, "unpaired_electrons": 0, "masses_amu": {"W": 183.8}, "1e20_per_cm3_as_percent_of_the_atoms": 0.12}, "series": ["Defects between the atoms in BP, at a charge of 0, as scatterers of heat", "W between the atoms in BP, at each charge, as a scatterer of heat", "W between the atoms in different crystals, at a charge of 0, as a scatterer of heat"], "method": {"programs": "VASP 6.6.1 for the forces, phono3py 4.13 for three-phonon scattering and the Boltzmann equation, FourPhonon 1.3 for four-phonon scattering, and our own scripts for the sum over the three lowest branches, isotope scattering (by Tamura's formula), relaxations, force constants and T-matrix", "steps": ["The defect's spin and starting structure were taken from a separate search of ours in VASP, among several structures. By that search's energies in r²SCAN, set against HSE06's band edges, this is its stable charge for Fermi levels from 0.8 to 1.96 eV above the valence-band top, in a gap of 1.96 eV.", "It was relaxed in r²SCAN in supercells of 64 and 216 sites, and from r²SCAN's structure in HSE06 and in PBEsol in 64, each at that method's own lattice constants. Since one k-point can distort a defect in the small supercell, r²SCAN relaxed it there with 4 symmetric ones, and the force that one alone then leaves was taken out of the other two methods' first relaxations. Its distances and stretching constants are given for the large supercell in r²SCAN, and for the small one in the other two.", "In each of those, force constants were calculated for the guest and its first neighbours, and for any far-moved or spin-bearing atoms and their neighbours, by moves of ±0.02 Å, with symmetry used for equivalent atoms. HSE06 and PBEsol take the change from the small supercell to the large one from r²SCAN. Further out, to about 9 Å, the change in the force constants comes from the defect's strain and the pure crystal's third-order constants.", "Each phonon's rate of scattering is the T-matrix's, which holds to all orders for one defect in an endless crystal (after Mingo and others, 2010). It's averaged over the defect's orientations, multiplied by the concentration, and added to the phonon's other rates. A rate that is given for a frequency is a weighted mean over the phonons within about 12% of it, each scaled to it as the fourth power (or within about 20% and as the square, for the pure crystal's). So near a sharp resonance it can be far from the rate at that very frequency. Mass and bonds interfere, so their separate parts don't add up to the whole. A resonance here is a frequency at which one scattering channel's phase shift rises through an odd multiple of π/2, where that channel scatters as strongly as it can. It may be sharp or very broad, and is counted only if the shift goes on by at least 0.1π before it falls back. The shifts are found with the crystal's spectrum smoothed over about 0.2% of its highest frequency, so a resonance that needs a sharper feature of that spectrum, such as a flat band's edge, isn't counted. In 200 tests on coarser grids of frequencies and wavevectors, 96% gave the same result within 3%. In the others the lowest resonance moved by up to 60%, or was found on only one grid.", "The pure crystal was relaxed in each method, at 0 K and with no thermal expansion. HSE06's was relaxed in r²SCAN with the hybrid's change in the forces and stress added, as found in a supercell of 64 atoms.", "Its harmonic force constants come from moving each atom by ±0.02 Å, in r²SCAN in a supercell of 216 atoms. HSE06's and PBEsol's are those, plus the method's own difference from r²SCAN in 64 atoms. Each supercell has one k-point, away from Γ, and a cutoff of 420 eV. The dipoles' long-range part has VASP's Born charges in PBEsol, and the electronic permittivity in r²SCAN from our DFT code.", "Its third- and fourth-order constants were fitted to the forces in small, randomly shaken supercells, in r²SCAN and in PBEsol. HSE06 has no fit of its own. It takes r²SCAN's, with the third order multiplied by 1.04, the ratio of the two methods' cubic forces in one shaken supercell.", "The conductivity is the lattice's alone, with three-phonon, four-phonon and natural isotope scattering, and is a mean over directions unless one is named. Relaxation times were summed over a mesh of 29,791 wavevectors, except in the three lowest branches, which our own script summed over 6,000 distinct ones that crowd towards Γ. There the three- and four-phonon rates are interpolated, with the three-phonon ones near Γ calculated on meshes two and four times as fine. For longer waves than were calculated, both are taken to fall as the square of the frequency. What the full solution of the Boltzmann equation adds to the relaxation times' result was taken from a mesh of 9,261 wavevectors, and the tunnelling between branches was added."], "known_error": "This method missed our pass mark against measurements at 300 K. For 11 impurities that give few free carriers, r²SCAN's added thermal resistivity is typically off by a factor of 1.6, either way, where the mark was 1.5. The worst three are off by 2.5 to 3, and the conductivity itself typically by 22%. Of 21 pairs of their samples that differ clearly, 15 are in the right order. A twelfth impurity gave no result. No interstitial is in that check. The change in the force constants is cut off beyond the nearest atoms, in every method alike. Against r²SCAN's own forces for a frozen sound wave, on ten dopants, that put the bonds' part of the scattering off by about 10% in the middle of the acoustic band, and by a typical factor of 1.5 (2.7 at worst) at the lowest frequencies tested, either way. Against published calculations of 12 defects, r²SCAN's added resistivity is within 40% for nine. For three shallow dopants it's about two to four times smaller than theirs, which we haven't explained."}, "results": {"r²SCAN": {"mean_conductivity_at_300_K_W_per_m_K": {"pure": 452, "1e17 per cm³": 440, "1e18 per cm³": 372, "1e19 per cm³": 205, "1e20 per cm³": 64.6, "1e21 per cm³": 16.0}, "defects_per_cm3_that_lower_it_by": {"a tenth": 4.7e+17, "half": 7.7e+18}, "with_1e20_defects_per_cm3": {"fall_at_300_K_percent": 86, "added_thermal_resistivity_at_300_K_m_K_per_kW": 13, "conductivity_at_300_K_with_part_of_the_scattering_W_per_m_K": {"the change of the bonds alone, as if the guest had no mass": 79.6}, "other_conductivities_W_per_m_K": {"at 200 K": {"pure": 903, "with_defects": 83.2}, "at 400 K": {"pure": 297, "with_defects": 55.2}, "at 600 K": {"pure": 177, "with_defects": 44.6}, "with boundaries that limit free paths to 20 nm, at 300 K": {"pure": 34.1, "with_defects": 20.0}, "with boundaries that limit free paths to 100 nm, at 300 K": {"pure": 105, "with_defects": 32.6}, "with boundaries that limit free paths to 1000 nm, at 300 K": {"pure": 272, "with_defects": 40.6}}, "below_which_half_of_the_heat_is_carried_by_relaxation_times_at_300_K": {"frequency_THz": {"pure": 5.7}, "free_path_nm": {"pure": 540}}, "mean_scattering_rates_of_phonons_at_300_K_per_ns": {"1.5 THz": {"by_the_defects": 8.0, "by_their_bonds_alone": 4.1, "in_the_pure_crystal": 2.3}, "2 THz": {"by_the_defects": 73, "by_their_bonds_alone": 21, "in_the_pure_crystal": 4.8}, "3 THz": {"by_the_defects": 380, "by_their_bonds_alone": 680, "in_the_pure_crystal": 7.2}, "4 THz": {"by_the_defects": 350, "by_their_bonds_alone": 250, "in_the_pure_crystal": 6.8}, "6 THz": {"by_the_defects": 330, "by_their_bonds_alone": 220, "in_the_pure_crystal": 15}, "8 THz": {"by_the_defects": 220, "by_their_bonds_alone": 200, "in_the_pure_crystal": 36}}}, "lowest_resonance": {"frequency_THz": 2.5}, "the_guest's_neighbours": [{"to": "1 B", "distance_Å": 2.09, "stretching_constant_eV_per_Å2": 11.7}, {"to": "3 B", "distance_Å": 2.15, "stretching_constant_eV_per_Å2": 10.0}, {"to": "3 P", "distance_Å": 2.42, "stretching_constant_eV_per_Å2": 9.4}, {"to": "3 P", "distance_Å": 2.46, "stretching_constant_eV_per_Å2": 9.1}], "principal_stiffnesses_against_moving_that_atom_alone_eV_per_Å2": {"W": [33.3, 35.3, 35.3]}}, "HSE06": {"no_result": "In r²SCAN, its distortion in the large supercell is much like that in the small one, but turned or mirrored. So the force constants that HSE06 takes from r²SCAN don't fit its own, and no values are given."}, "PBEsol": {"no_result": "In r²SCAN, its distortion in the large supercell is much like that in the small one, but turned or mirrored. So the force constants that PBEsol takes from r²SCAN don't fit its own, and no values are given."}}, "agreement": "Fewer than two methods gave a result, so there's nothing to compare.", "structure": {"host": {"cell_in_Å": {"r²SCAN": {"a": 4.532}, "HSE06": {"a": 4.516}, "PBEsol": {"a": 4.521}}, "sites_in_r²SCAN": [["B", "4a", 0.0, 0.0, 0.0], ["P", "4c", 0.25, 0.25, 0.25]], "starting_structure": "a measured one from the Crystallography Open Database"}, "the_guest's_place_in_r²SCAN_as_fractions_of_the_cell": [0.256, 0.257, 0.743], "nearby_atoms_in_r²SCAN_in_Å_from_the_guest_with_x_along_a_and_y_in_the_plane_of_a_and_b": [["W", 0.0, 0.0, 0.0], ["B", -1.21, -1.21, 1.21], ["B", 1.04, 1.31, 1.35], ["B", -1.36, 1.04, -1.31], ["B", 1.31, -1.35, -1.04], ["P", 0.04, 2.41, 0.15], ["P", 2.42, -0.15, -0.04], ["P", -0.15, 0.04, -2.41], ["P", -0.03, 0.03, 2.46], ["P", -2.46, -0.03, -0.03], ["P", 0.03, -2.46, 0.03]]}, "notes": {"on all the methods": ["These values are for this defect alone, spread at random, with no clusters or precipitates. The higher concentrations may be far more than the crystal can dissolve.", "Spin–orbit coupling is left out.", "In r²SCAN, the added resistivity at 1e20 per cm³ changes by 0.13% without the finest mesh of wavevectors, by relaxation times.", "In the small supercell, one k-point leaves a force of up to 0.52 eV/Å in r²SCAN on the structure that was relaxed with several. So the defect feels its periodic images strongly there, and the other methods' differences from r²SCAN are less sure.", "The pure crystal's own force constants and scattering rates were calculated once beforehand, in 77 core-hours, which the runs below leave out."], "on r²SCAN": ["One distortion of the atoms around the defect is nearly unstable, with 4.4% of its stiffness in the pure crystal. Small errors in the force constants then matter much, so these values are rough.", "In the large supercell it relaxed to roughly a turned or mirrored copy of its structure in the small one, with an atom 0.33 Å away from its place there. So only the large supercell's force constants are used."]}, "run_times": ["r²SCAN relaxation in VASP, 4 runs (65 atoms): 49 to 539 s each on 32 vCPUs (AMD EPYC, Intel Xeon).", "r²SCAN relaxation in VASP, 8 runs (65 to 217 atoms): 30 to 1,758 s each on 16 vCPUs (AMD EPYC, Intel Xeon).", "r²SCAN force constants in VASP, 7 runs (65 to 217 atoms): 613 to 1,366 s each on 16 vCPUs (AMD EPYC, Intel Xeon).", "the change in the force constants, and the supercell's stability, 7 runs: 1 to 2 s each on 4 vCPUs (AMD EPYC, Intel Xeon).", "the T-matrix, and the Boltzmann equation in phono3py: 371 s on 16 vCPUs (AMD EPYC).", "the scattering's phase shifts, for any resonances: 60 s on 16 vCPUs (AMD EPYC).", "HSE06 relaxation in VASP, 4 runs (65 atoms): 99 to 1,542 s each on 16 vCPUs (AMD EPYC, Intel Xeon).", "HSE06 force constants in VASP, 2 runs (65 atoms): 2,005 to 2,153 s each on 16 vCPUs (AMD EPYC, Intel Xeon).", "PBEsol relaxation in VASP, 4 runs (65 atoms): 20 to 229 s each on 16 vCPUs (AMD EPYC, Intel Xeon).", "PBEsol force constants in VASP, 3 runs (65 atoms): 247 to 647 s each on 16 vCPUs (AMD EPYC, Intel Xeon).", "PBEsol relaxation in VASP, 3 runs (65 atoms): 138 to 220 s each on 32 vCPUs (AMD EPYC, Intel Xeon)."]}